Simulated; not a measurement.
{"formula": "SrVO(PO4)", "space_group": "C2/c", "property": "effective masses", "method": {"name": "r²SCAN+U without spin–orbit coupling or phonons, as the bare bands' conductivity masses, averaged over each edge's carriers at 300 K", "program": "The DFT code and BoltzTraP2 26.3.1"}, "notes": ["A carrier's mass is the harmonic mean over directions.", "The distance to the next band is the least at one k-point, among the states within 0.1 eV of the edge.", "A density-of-states mass is that of one band with both spins which would hold as many carriers.", "The moments are held in their order, which a real crystal may have lost at 300 K. Another order, even of nearly the same energy, can halve or double a heavy mass.", "Values are capped at 50 mₑ. A heavier mass is only rough, and the interpolation's noise can make it far too light.", "These masses can depend strongly on the U, and with the same U two codes differed by a quarter in one of our tests. Real carriers in such a crystal may hop as small polarons, which are left out.", "Coordinates of k are in the reciprocal axes of the conventional cell.", "The remaining notes are on the crystal's structure and ground state.", "In our tests on oxides, the gap in r²SCAN with a U missed measured ones by 0.5 eV on average, and was about as often too wide as too narrow.", "r²SCAN+U can choose the wrong magnetic order, or give one to a crystal that really has none."], "caution": "Some of these results are doubtful; see the notes after them.", "values": {"electron_mass_mₑ": 4.1, "electron_masses_by_direction_mₑ": {"along c": 1.4, "normal to the bc plane": "over 50", "along b": "over 50"}, "electron_density_of_states_mass_mₑ": 11, "effective_density_of_conduction_states_at_300_K_per_cm3": 8.9e+20, "conduction_bottom_at": "Γ", "distance_to_the_next_conduction_band_of_its_spin_eV": 0.0, "distance_to_the_conduction_bottom_of_the_other_spin_eV": 1.29, "hole_mass_mₑ": 0.9, "hole_masses_by_direction_mₑ": {"along c": 0.3, "along b": 40, "normal to the bc plane": "over 50"}, "hole_density_of_states_mass_mₑ": 4.6, "effective_density_of_valence_states_at_300_K_per_cm3": 2.5e+20, "valence_top_at": "near k = (0.82, 0.04, −0.52)", "distance_to_the_next_valence_band_of_its_spin_eV": 0.0, "distance_to_the_valence_top_of_the_other_spin_eV": "over 3"}, "structure": {"cell": {"a": 6.713, "b": 8.987, "c": 7.021, "beta": 112.97}, "sites": [["Sr", "4e", 0, 0.3315, 0.25], ["V", "4a", 0, 0, 0], ["P", "4e", 0, 0.6834, 0.25], ["O", "4e", 0, 0.0635, 0.25], ["O", "8f", 0.0988, 0.2186, 0.6275], ["O", "8f", 0.1723, 0.4187, 0.9063]], "relaxed_in": "r²SCAN+U (U = 1 eV on V)", "starting_structure": "a calculated one from the Alexandria database"}, "ground_state": {"method": "r²SCAN+U", "program": "dft", "energy_above_hull_meV_per_atom": 31, "magnetic_order": "ferromagnetic", "kind_of_order_is_decided_in_this_method": false}, "notes_on_the_results": {"notes": ["Electrons, whose edge lies at Γ: 1.44 mₑ along c, 55 normal to the bc plane and 82 along b, with a harmonic mean of 4.14. Their density-of-states mass, that of one band with both spins which would hold as many carriers as all their valleys do, is 10.8 mₑ. At the edge's own wavevector, the next band of its spin lies 0.75 eV higher. Among the states within 0.1 eV of the edge, that vertical distance falls to zero. The other spin's edge lies about 1.29 eV higher.", "Holes, whose edge lies at a point near k = (0.82, 0.04, −0.52): 0.30 mₑ along c, 39.9 along b and 52 normal to the bc plane, with a harmonic mean of 0.90. Their density-of-states mass, that of one band with both spins which would hold as many carriers as all their valleys do, is 4.64 mₑ. At the edge's own wavevector, the next band of its spin lies 0.04 eV lower. Among the states within 0.1 eV of the edge, that vertical distance falls to zero. The other spin's edge lies about 3.15 eV lower.", "HSE06 puts the valence top at zone-boundary point k = (0.5, 0.5, −0.5), so the holes' masses may differ from these.", "The gap of these bands, 0.75 eV, is well under HSE06's, 2.32, but HSE06 can overstate the gaps of such compounds, so either may be the nearer.", "The interpolation failed our checks on a uniform k-mesh of 288 points, so these masses are from one of 768, with any finer points near the band edges.", "The remaining notes are on the crystal's structure and ground state.", "The magnetic order is undecided, since the lowest states are too close to rank with confidence."], "on_the_method": {"known_error": "We have no test on magnets or on bands as narrow as its electrons', whose masses depend strongly on the functional and the U, and whose real carriers often hop as small polarons."}}, "run_times": {"this_property": ["r²SCAN+U single point with band energies, 12 runs (16 atoms, 240 k-points, spin-polarised): from 17 s (bands at 1 k-point) to 87 s (bands at 763 k-points) on 16 vCPUs (AMD EPYC), summing to 8.7 min.", "BoltzTraP2, band interpolation and Boltzmann transport (16 atoms, 4 bands, 591 irreducible k-points): 6 s on 4 vCPUs (Intel Xeon).", "BoltzTraP2, band interpolation and Boltzmann transport (16 atoms, 4 bands, 1,717 irreducible k-points): 23 s on 32 vCPUs (Intel Xeon).", "Together these used 2.5 vCPU-hours."]}}